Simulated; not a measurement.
{"formula": "Cu2SiS3", "space_group": "Cc", "property": "surface energy and band edges", "of": {"face": "(1 1 0)", "terminations": ["half a plane of Cu, with S at 0.30 Å and Cu at 0.88 Å beneath it as cut", "half a plane of Cu, with S at 0.69 Å and Cu at 0.92 Å beneath it as cut"]}, "method": {"name": "r²SCAN on a slab", "program": "dft"}, "notes": ["The cut leaves half of one plane on each side, and a face that ends in a whole plane can have very different values.", "The cut breaks 12.6 Cu–S (2.27 to 2.32 Å) bonds per nm², for the two new faces together.", "The slab's two sides differ, so its energy and stress are their means, and any pair of numbers is in the order of the terminations.", "The slab is bare and stoichiometric. A learned potential (PET-OMat) chose its cut.", "The remaining notes are on the crystal's structure and ground state.", "r²SCAN puts Cu's and Ag's filled d levels too high, so such a compound's gap is typically 0.6 to 1.1 eV too narrow, and can close."], "caution": "Some of these results are doubtful; see the notes after them.", "values": {"mean_surface_energy_J_per_m2": null, "ionisation_energy_eV": null, "electron_affinity_eV": null}, "structure": {"cell": {"a": 6.308, "b": 11.102, "c": 6.288, "beta": 108.31}, "sites": [["Cu", "4a", 0, 0.0875, 0], ["Cu", "4a", 0.0003, 0.2551, 0.4978], ["Si", "4a", 0.0216, 0.4152, 0.0203], ["S", "4a", 0.3716, 0.4158, 0.117], ["S", "4a", 0.3824, 0.2387, 0.6178], ["S", "4a", 0.3868, 0.0757, 0.1448]], "relaxed_in": "r²SCAN", "starting_structure": "a calculated one from the Materials Project", "slab": {"atoms": 72, "thickness_A": 15.8, "surface_cell": {"a": 8.24, "b": 9.63, "gamma": 89.1}}}, "ground_state": {"method": "r²SCAN", "program": "dft", "energy_above_hull_meV_per_atom": 6, "magnetic_order": "none"}, "notes_on_the_results": {"notes": ["As cut, the slab has an electric field inside, from a polar cut or from charge that passes between its sides, and it wasn't relaxed. Another termination of this face needn't have one. Such a field tilts a slab's levels, and makes its energy depend on its thickness. So its figures are unreliable, and none is given as a value."], "on_the_method": {"known_error": "None applies, since it gives no value."}}, "run_times": {"this_property": ["The learned potential PET-OMat, first guess at the structure, which DFT may not use (12 atoms): 7 s on 4 vCPUs (AMD EPYC).", "The learned potential PET-OMat, screening and relaxations of candidate slabs, 5 runs (at most 128 atoms): from 77 s (1 face) to 4.3 min (15 faces) on 16 vCPUs, summing to 10 min.", "r²SCAN relaxation in a fixed cell, 2 runs (9 k-points, cell with vacuum): 49 s (24 atoms, 8 steps) and 89 s (36 atoms, 4 steps) on 16 vCPUs.", "r²SCAN single point, 8 runs: from 15 s (24 atoms, 4 k-points, cell with vacuum) to 72 s (24 atoms, 45 k-points) on 4 vCPUs, summing to 3.7 min.", "r²SCAN single point, 19 runs: from 17 s (24 atoms, 40 k-points) to 12 min (72 atoms, 45 k-points, cell with vacuum) on 16 vCPUs, summing to 60 min.", "r²SCAN single point with band energies (36 atoms, 16 k-points, bands at 20 k-points, cell with vacuum): 2.0 min on 16 vCPUs (AMD EPYC).", "r²SCAN single point with band energies, 2 runs (12 atoms, bands at 1 k-point): 14 s (36 k-points) and 16 s (45 k-points) on 4 vCPUs (Intel Xeon).", "HSE06 single point with band energies (12 atoms, 45 k-points, bands at 4 k-points): 66 s on 16 vCPUs (AMD EPYC).", "HSE06 single point (24 atoms, 4 k-points, cell with vacuum): 98 s on 16 vCPUs (AMD EPYC).", "Together these used 21 vCPU-hours.", "These runs were for 9 cuts of its faces together."]}}